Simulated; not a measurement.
{"formula": "Ag5CuBr8", "space_group": "I-4", "property": "magnetic ground state among collinear orders", "method": {"name": "r²SCAN+rVV10", "program": "dft", "known_error": "On oxides and halides that come out as metals without a U in our tests, it told rightly whether a magnet has a net moment or is an antiferromagnet in 25 of 44, and gave moments to 32 of 38 that have no magnetic order. Its competing phases and elements may have used any of our builds. Put on one zero, their energies agreed within 0.13 meV per atom in nine of ten, but about one magnetic run in fifty ended in another state."}, "notes": ["The moments are spins alone, and a site's is that within a sphere whose radius is about 0.4 of its atom's shortest bond.", "A label such as Ag2 counts that element's sites, in the structure's order.", "r²SCAN binds monovalent Cu in halides too weakly against divalent Cu and the metal, by 0.3 to 0.5 eV for each Cu atom in our tests against measurement. So it makes the real CuCl, CuBr and CuI unstable, and halides with less Cu too stable.", "Without a U, r²SCAN+rVV10 can turn an insulating oxide or halide with moments into a metal.", "r²SCAN+rVV10 can give a metal moments that are too large, or that the real one lacks, and can choose the wrong order."], "caution": "Some of these results are doubtful; see the notes after them.", "structure": {"cell": {"a": 9.371, "c": 8.215}, "sites": [["Ag", "2a", 0, 0, 0], ["Ag", "8g", 0.2337, 0.2592, 0.6087], ["Cu", "2c", 0, 0.5, 0.25], ["Br", "8g", 0.034, 0.2602, 0.3539], ["Br", "8g", 0.0521, 0.2605, 0.8706]], "relaxed_in": "r²SCAN+rVV10", "starting_structure": "a calculated one from the Alexandria database"}, "values": {"magnetic_order": "ferromagnetic", "kind_of_order_is_decided_in_this_method": true, "net_moment_μB_per_formula_unit": 1.66, "magnetisation_T": 0.054, "site_moments_μB": {"Ag2": 0.09, "Cu": 0.44, "Br1": 0.09, "Br2": 0.07}, "spin_polarisation_at_fermi_level_percent": -26, "list_of_orders": [{"order": "parallel spins", "energy_meV_per_magnetic_atom": 0}, {"order": "spins opposed in half of the Cu–Cu pairs at 7.80 Å", "energy_meV_per_magnetic_atom": 3.2}, {"order": "spins opposed in all of the Cu–Cu pairs at 7.80 Å", "energy_meV_per_magnetic_atom": 5.2}, {"order": "no moments", "energy_meV_per_magnetic_atom": 155}]}, "ground_state": {"method": "r²SCAN+rVV10", "program": "dft", "energy_above_hull_meV_per_atom": 38}, "notes_on_the_results": {"notes": ["By their coarse meshes of k-points, the list's energies can be several meV off.", "The polarisation is averaged over about 0.1 eV, and is negative since it favours the minority spin.", "This is the lowest state found from 15 collinear starts. The list's distances and energies, per Cu, are from rougher runs with fewer k-points, on the structure relaxed from parallel spins. With the full k-points, and relaxed only where that promised a gain, the best other state lies 8.7 meV per Cu higher.", "The ground state's Fermi level lies about 0.3 eV below a gap of about 1.9 eV, with 2 holes between them for every 14 atoms. It isn't a half-metal: the majority spin has a gap of 2.09 eV, but the Fermi level lies 0.10 eV below it."]}}